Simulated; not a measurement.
{"formula": "KHC3O2", "space_group": "P2_1/c", "property": "lattice thermal conductivity", "of": {"temperature_K": 600}, "method": {"name": "the phonons' Boltzmann equation with three-phonon, four-phonon and isotope scattering, and wave-like tunnelling between branches, on forces from r²SCAN", "program": "The DFT code, phono3py 4.13 and FourPhonon 1.3, with our own scripts for the force constants", "known_error": "In our tests near 300 K, some in PBEsol, crystals that were too anharmonic for this method or had imaginary modes came out at 0.3 to 4 times the measured value."}, "notes": ["An element's sites are numbered in the order in which the structure lists them.", "Wavevectors q are in the reciprocal axes of the conventional cell.", "The remaining notes are on the crystal's structure and ground state.", "The gap in r²SCAN is typically 20 to 30% too narrow, by our tests."], "caution": "Some of these results are doubtful; see the notes after them.", "values": {"conductivity_W_per_m_K": null}, "structure": {"cell": {"a": 3.93, "b": 11.183, "c": 8.36, "beta": 103.4}, "sites": [["K", "4e", 0.2435, 0.1642, 0.46], ["H", "4e", 0.3204, 0.6546, 0.6852], ["C", "4e", 0.3001, 0.6055, 0.4348], ["C", "4e", 0.4025, 0.5894, 0.6053], ["C", "4e", 0.4057, 0.5103, 0.3226], ["O", "4e", 0.1316, 0.6951, 0.367], ["O", "4e", 0.3172, 0.5278, 0.17]], "relaxed_in": "r²SCAN", "starting_structure": "a measured one from the Crystallography Open Database"}, "ground_state": {"method": "r²SCAN", "program": "dft", "energy_above_hull_meV_per_atom": 223, "magnetic_order": "none"}, "notes_on_the_results": {"notes": ["The conductivity isn't settled, since the calculation gives its phonons a mean width of 17.5% of their frequencies, counting none as over 100%, which is too wide for the method, whose limit is 8%. That width may be the method's error, since the crystal has stiff bonds, with phonons up to 3118 cm⁻¹, and where such bonds swing, as in a molecular ion, this method can overstate four-phonon scattering. Without four-phonon scattering, whose calculated rates are unsure once they are so high, the mean width would be 3.3%. The fitted force constants give no imaginary phonon.", "The solution itself came to 0.94 W/(m K), as a mean over directions. That and the figures below may be far off, and count as no values. In our tests, crystals that were too anharmonic mostly came out at 0.4 to 0.9 times their measured conductivities, but CuI at 4 times. The force constants were fitted to the forces in 70 randomly displaced supercells, with Born charges found by perturbation theory with r²SCAN.", "By direction, the solution came to 0.59 W/(m K) along a, 1.00 along b and 1.24 along c, and its principal values are 0.57, 1.00 and 1.24. The lowest lies 4° from the normal to b and c.", "The heat capacity is 2.42 MJ/(m³ K). In displacements as large as classical thermal motion's, the cubic forces are 19% of the harmonic ones. The strongest bonds set that figure, which says little of a loosely held atom. Over all the modes, most of which carry little heat, the phonons' widths are on average 17.5% of their frequencies, and would be 3.3% without four-phonon scattering. Four-phonon collisions make 40% of the scattering of those that carry the heat.", "Half of the heat is carried by phonons below 41 cm⁻¹, and nine tenths below 104, in a spectrum that reaches 3118 and whose widest gap runs from 1638 to 3116. Half is carried by free paths of over 3.6 nm, in modes that hold 0.68% of the heat capacity. Half is carried by phonons that are faster than 2.0 km/s, and half by those that live longer than 1.6 ps. These medians follow whichever modes still carry the heat, so more scattering can raise them. Those figures are of the mean over directions. In the worst one, half of the heat is carried by modes that hold 0.45% of the heat capacity, and the carriers' velocities have a median component that way of 1.3 km/s, and their lifetimes a median of 1.6 ps. In the best, those are 0.57%, 1.6 km/s and 1.4 ps.", "By frequency, in steps of 20 cm⁻¹ from zero, the shares of the heat are 6, 42, 21, 14, 6, 3, 2 and 2%, with 4% above 160. By branch, counted from the lowest at each wavevector, the first 6 carry 26, 25, 20, 4, 6 and 3%, and the other 78 together 17%.", "These are the 8 modes with the largest shares of the heat on this mesh of 165 wavevectors, each with its number of equivalent wavevectors, its frequency, speed and lifetime, and their joint share: branch 3 at q = (1/11, 0, 0), ×2, 27 cm⁻¹, 3.6 km/s, 5.0 ps, 5.0%; branch 3 at q = (0, 0, 1/5), ×2, 42 cm⁻¹, 4.6 km/s, 2.4 ps, 4.3%; branch 3 at q = (1/11, 0, −1/5), ×2, 39 cm⁻¹, 4.2 km/s, 2.4 ps, 3.4%; branch 2 at q = (0, 1/3, 1/5), ×4, 31 cm⁻¹, 2.3 km/s, 3.5 ps, 3.1%; branch 2 at q = (0, 1/3, 0), ×2, 31 cm⁻¹, 2.9 km/s, 3.1 ps, 3.0%; branch 1 at q = (1/11, 1/3, 0), ×4, 24 cm⁻¹, 2.0 km/s, 4.5 ps, 3.0%; branch 2 at q = (1/11, 1/3, 0), ×4, 34 cm⁻¹, 2.6 km/s, 2.4 ps, 2.9%; branch 2 at q = (1/11, 0, 0), ×2, 19 cm⁻¹, 2.3 km/s, 6.2 ps, 2.5%. The modes nearest Γ also stand for the longer waves that the mesh misses, so their shares, and those of the lowest frequencies, depend on the mesh. The four-phonon rates are sampled at random, so the lifetime and share of a mode that is scattered mostly that way can be far off.", "It would be 33% higher without four-phonon scattering, the same with one isotope of each element, and the same by relaxation times, which treat every collision as resisting the flow. Tunnelling between modes gives 69% of it, or 0.65 W/(m K), which is left out of the shares of the heat above. Our own correction for the longest sound waves, which phono3py's mesh samples poorly, gives 5% of the conductivity. In grains of 100 nm, whose walls scatter every phonon, it is 0.92 W/(m K), or 98% as much. That includes 0.65 W/(m K) of tunnelling, which was calculated again with the walls' scattering added to the modes' widths. Of the heat in those grains, tunnelling aside, half is carried below 42 cm⁻¹ and nine tenths below 108, and the lowest three branches carry 69%. With tunnelling, the conductivity within such a grain is 0.57 W/(m K) along a, 0.99 along b and 1.22 along c. Tunnelling isn't calculated again for the mean values without four-phonon scattering and with one isotope of each element, but is held at 0.65 W/(m K).", "By the fitted force constants, the lowest optical mode at Γ is 57 cm⁻¹, moving the atoms mostly along a, with 47% of its kinetic energy on K, 42% on O (26% on O1 and 16% on O2) and 11% on C; and the lowest mode of the waves that double the cell, at q = (0, 1/2, 0), is 32 cm⁻¹, moving the atoms mostly along a, with 38% of its kinetic energy on K, 33% on O (18% on O1 and 15% on O2) and 28% on C (10% on C1). Under 40 cm⁻¹ the fit can be off by tens of cm⁻¹, and can hide a weak instability. A mode can be low because its atoms are heavy, so these shares needn't show which atom is held most loosely.", "At 600 K its phonons are strongly damped. Heat then also shifts their frequencies, which is left out, and can change the value by a third or more. The widths and the four-phonon share may be too high, and the conductivity too low, since the crystal has stiff bonds, with phonons up to 3118 cm⁻¹, and where such bonds swing, as in a molecular ion, this method can overstate four-phonon scattering. Hydrogen's zero-point motion is large, and its effect on the force constants is left out. In our test, r²SCAN gave LiH 1.5 times its measured conductivity, and NaH 3 times a pressed pellet's.", "A separate calculation of its harmonic spectrum, by frozen waves, found no imaginary mode at its own wavevectors."]}, "run_times": {"this_property": ["Drawing of randomly displaced supercells: 3 s on 4 vCPUs (AMD EPYC).", "r²SCAN single point, 72 runs: from 6 s (84 atoms, 4 k-points) to 28 s (140 atoms, 8 k-points) on 16 vCPUs (AMD EPYC), summing to 14 min.", "r²SCAN single point, 2 runs (84 atoms, 2 k-points): 13 to 15 s each on 4 vCPUs (AMD EPYC).", "r²SCAN DFPT permittivity and Born charges with their ground state (28 atoms, 48 k-points, further k-points of its own for the field's response): 21 s on 16 vCPUs (AMD EPYC).", "phono3py and FourPhonon, phonon Boltzmann transport with three-phonon scattering and randomly sampled four-phonon processes, after a fit of force constants to given forces (28 atoms, 165 three-phonon q-points): 6.4 min on 16 vCPUs (AMD EPYC).", "Together these used 5.4 vCPU-hours."]}}